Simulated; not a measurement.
{"formula": "WMo3Se2S6", "space_group": "P-6m2", "property": "Bader charges", "method": {"name": "r²SCAN+rVV10, with Bader's analysis of the density", "program": "our DFT code", "known_error": "In our tests on over 100 crystals, our DFT code's and VASP's mean charges of an element differed by 0.01 e in the median, and by about 0.3 e at most, in perchlorates, where our DFT code's match a calculation with all the electrons."}, "notes": ["A Bader charge is not an oxidation state: in a salt it's usually smaller, and in an alloy it also counts how the atoms share the space.", "Our own script averages the atoms' charges, and gives any maximum of the density on a bond between two like atoms of a non-metal or metalloid to those atoms.", "The values leave out spin–orbit coupling.", "The remaining notes are on the crystal's structure and ground state.", "With spin–orbit coupling a gap in r²SCAN+rVV10 is usually too narrow, so it needn't be nearer the real one than the gap without."], "caution": "The crystal's structure or ground state is in some doubt; see the notes after the results.", "values": {"mean_charges_e": {"W": 1.13, "Mo": 1.32, "Se": -0.56, "S": -0.66}, "mean_basin_volumes_Å3": {"W": 13.7, "Mo": 12.5, "Se": 22.7, "S": 21.2}}, "structure": {"cell": {"a": 3.205, "c": 25.216}, "sites": [["W", "1a", 0, 0, 0], ["Mo", "1b", 0, 0, 0.5], ["Mo", "2h", "1/3", "2/3", 0.2545], ["Se", "2h", "1/3", "2/3", 0.0674], ["S", "2g", 0, 0, 0.1932], ["S", "2g", 0, 0, 0.3158], ["S", "2h", "1/3", "2/3", 0.4387]], "relaxed_in": "r²SCAN+rVV10", "starting_structure": "a calculated one from the Alexandria database"}, "ground_state": {"method": "r²SCAN+rVV10", "program": "our DFT code", "energy_above_hull_meV_per_atom": 26, "magnetic_order": "none"}, "notes_on_the_results": {"notes": ["The remaining notes are on the crystal's structure and ground state.", "The crystal's relaxation began in space group P3m1 with 12 atoms in the primitive cell, and ended within 0.03 Å of the higher symmetry of space group P-6m2.", "Another structure of this formula, one from the Materials Project in space group P3m1, lies 16 meV per atom below the crystal.", "At its size, the gap in r²SCAN+rVV10 is typically 20 to 40% too narrow, by our tests, and can be under half the real one."]}, "run_times": {"this_property": ["Our DFT code, r²SCAN+rVV10 single point with Bader charges (12 atoms, 288 k-points): 47 s on 4 vCPUs (AMD EPYC)."]}}